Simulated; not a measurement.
{"formula": "CaVP4O12", "space_group": "C2/c", "property": "band gap", "method": {"name": "HSE06, without phonons or spin–orbit coupling", "program": "dft", "known_error": "In our tests on seven magnetic oxides of Ti or V, HSE06's gap was 0.9 to 2.2 eV wider than the measured one."}, "notes": ["Excitations within a partly filled d shell can absorb light far below this gap.", "Coordinates of k are in the reciprocal axes of the conventional cell.", "The remaining notes are on the crystal's structure and ground state.", "r²SCAN+U can choose the wrong magnetic order, or give one to a crystal that really has none."], "caution": "The crystal's structure or ground state is in some doubt; see the notes after the results.", "values": {"band_gap_eV": 3.95, "gap_type": "direct", "valence_top_at": "Γ", "conduction_bottom_at": "Γ", "least_direct_gap_eV": 3.95, "sizes_of_the_largest_moments_within_atomic_spheres_μB": {"V": 2.27}}, "structure": {"cell": {"a": 12.286, "b": 8.726, "c": 10.083, "beta": 118.83}, "sites": [["Ca", "4e", 0, 0.5491, 0.25], ["V", "4c", 0.25, 0.25, 0], ["P", "8f", 0.0045, 0.2214, 0.4721], ["P", "8f", 0.1908, 0.0034, 0.6947], ["O", "8f", 0.0379, 0.3607, 0.4178], ["O", "8f", 0.0534, 0.2394, 0.9265], ["O", "8f", 0.0841, 0.1164, 0.1703], ["O", "8f", 0.1256, 0.1168, 0.5534], ["O", "8f", 0.2119, 0.4198, 0.8276], ["O", "8f", 0.2311, 0.0834, 0.8393]], "relaxed_in": "r²SCAN+U (U = 1 eV on V)", "starting_structure": "a calculated one from the Materials Project"}, "ground_state": {"method": "r²SCAN+U", "program": "dft", "energy_above_hull_meV_per_atom": 10, "band_gap_eV": 2.99, "magnetic_order": "ferromagnetic", "kind_of_order_is_decided_in_this_method": false}, "notes_on_the_results": {"notes": ["Both edges belong to the majority spin.", "The valence bands are as high at the zone-boundary point k = (1, 0, 0), to within 0.01 eV.", "The remaining notes are on the crystal's structure and ground state.", "The magnetic order is undecided, since the lowest states are too close to rank with confidence.", "The gap depends on the order: in r²SCAN+U and on the same k-points, another state, with opposed spins and no net moment, has a gap that is 0.15 eV wider."]}, "run_times": {"this_property": ["HSE06 single point with band energies (36 atoms, 16 k-points, bands at 4 k-points, spin-polarised): 77 s on 16 vCPUs (AMD EPYC)."]}}